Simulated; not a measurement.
{"property": "hyperfine couplings of a paramagnetic defect, as ESR and ENDOR would see them", "host": "rutile GeO₂", "formula": "GeO2", "defect": "Ag on a site of Ge", "symbol": "Ag_Ge", "charge": -2, "spin_S": "1/2", "method": "Every coupling is calculated by DFT, and not measured, in the plane-wave PAW program VASP 6.6.1 (a patched build), with the tensors as in Szász, Hornos, Marsman and Gali (Phys. Rev. B 88, 075202). Each is under its method's name: the screened hybrid HSE06; DD-PBE0, an unscreened hybrid with a share of 1/ε∞ = 0.249 of exact exchange (with ε∞ from r²SCAN in our DFT code); the meta-GGA r²SCAN; or the GGA PBEsol. With less exact exchange a trapped carrier tends to spread further. The cell has 144 sites, on r²SCAN's lattice from our DFT code, with one mean-value k-point, a cutoff of 400 eV and the PAW files Ag_sv_GW, Ge_d_GW and O. The starting structure and the spin came from an earlier search over sites, shapes and spins, in r²SCAN and HSE06 in our DFT code. HSE06 relaxed it at that spin, aiming at forces under 0.05 eV/Å. Each method was then made self-consistent at that one structure and spin, from HSE06's orbitals. To show the one k-point's error, which is probably smaller in the hybrids, PBEsol was also run on a 2×2×2 Monkhorst–Pack mesh. The contact term includes VASP's perturbative term for the core's polarisation at Ag and O, which VASP finds with a GGA's potential in every method. It leaves out the frozen core's polarisation at Ge. The calculation is scalar-relativistic, with no spin–orbit coupling, and so has no g shift and no orbital term. It has no vibrations either. Nuclear spins, moments and abundances are from EasySpin's table, after Stone (IAEA INDC(NDS)-0658 and 0650).", "lab_check": "For transition-metal guests' own nuclei, the method missed its check against 28 measured couplings: HSE06's median error in a coupling's size was 39%, with 8 within 30%. DD-PBE0's was 39%, r²SCAN's 51% and PBEsol's 48%. Even the 16 d³ and d⁵ ions of V to Fe, which have little orbital moment, were all too small in size in HSE06, by 30 to 57%. The 5 d⁷ and d⁸ ions of Co, Ni and Cu, whose orbital term is left out, were all too large, by 15 to 216%. For nuclei other than transition-metal guests' own, the method passed its check against 73 measured couplings of 45 centres: HSE06's median error in a coupling's size was 7%, with 65 within 30%. DD-PBE0's was 7%, r²SCAN's 10% and PBEsol's 19%. HSE06's median error in 16 measured quadrupole couplings' sizes was 8%, and 58 of 71 centres had the point group of their source's model. Signs weren't checked, and many of the measured values were read from abstracts or from others' tables. Another 8 measured centres have no finished calculation.", "known_error": "In tests in HSE06 on a few centres, the largest coupling of the atom with the most spin changed by up to 7% in a cell twice as large (5 centres, in SiC, AlN, Si₃N₄ and HfO₂), by up to 3% with a higher cutoff and finer grids (9 centres), and by under 1% when relaxed further (10). In the first two of those tests, weaker couplings changed by up to 11% and 6%. All of those were at the Γ point. For five more centres in smaller cells of InGaZnO₄, In₂O₃ and ZnO, three of them at a mean-value point, the higher cutoff and finer grids changed none by over 4%. In narrower gaps the spin reaches further, and the errors are larger: for Se⁺ in Si, in PBEsol, 512 sites on a mesh changed the nearest Si's coupling by about 20%, and a weaker one by over a factor of two. Each PAW file was tested on a few small radicals or free ions, against all-electron X2C in PySCF in the same functional, with the coupling's operator by our own code. Each isotope below has VASP's error in a for the worst test with s-like spin, and for the worst with pure p or d spin, whose a comes from polarisation alone, where there was such a test. Those errors are percentages of the all-electron HSE06 value, and a positive one lies on the side away from zero. With p or d spin, much of r²SCAN's and PBEsol's difference from HSE06 in a is this error in the core's treatment, so b and the atoms' spins compare the functionals more fairly. The field gradients weren't tested in that way. Quadrupole couplings of B, Zn, Ga, Ge and In may be somewhat off. Searching 47 defects again, with three times the random moves, found a state that was over 0.1 eV lower at 5 of their 154 stable charges (3%), all in oxides.", "definitions": "Couplings are for H = S·A·I, with the state's whole spin S, and include the sign of the isotope's magnetic moment. The isotropic part a is the contact term. The axial part b is half of the dipolar principal value of largest size, so an axial tensor has a + 2b along its axis and a − b across it. At g = 2, 28.0 MHz splits a line by 1 mT. Vzz is the electric field gradient's principal value of largest size, and η is |Vxx − Vyy|/|Vzz|. In the methods other than HSE06, b and Vzz are from the principal values whose axes lie nearest to HSE06's. An atom's spin is the net spin, in electrons, of all the space that is nearer to it than to any other atom, so a vacancy's is shared among its neighbours. The parts by angular momentum are those within its PAW sphere, which misses much of a diffuse orbital and can take in some of a neighbour's. Places are in Å from the defect's middle. They and the axes are in the Cartesian frame of the primitive cell below. A small v is a vacancy.", "notes": ["Spin lies in the d shell of Ag. Except in high-spin d⁵ and octahedral d³, the missing orbital term can change its couplings by up to a factor of three, or even their sign."], "structure_in_HSE06": {"in_words": "One Ag lies on a 6-fold site of Ge, with 6 O at 2.05 to 2.18 Å.", "atoms_as_element_x_y_z_spin": ["Ag 0.00 0.00 0.00 0.60", "O 0.90 -0.90 1.61 0.12", "O -0.90 0.90 -1.61 0.12", "O -1.48 -1.49 0.00 0.04", "O 1.49 1.49 0.00 0.04", "O -0.96 0.96 1.70 0.01", "O 0.96 -0.96 -1.70 0.01"]}, "spin_on_all_atoms_by_element": {"HSE06": {"Ag": 0.6, "Ge": 0.01, "O": 0.39}, "DD-PBE0": {"Ag": 0.6, "Ge": 0.01, "O": 0.39}, "r²SCAN": {"Ag": 0.56, "Ge": 0.01, "O": 0.44}, "PBEsol": {"Ag": 0.51, "Ge": 0.01, "O": 0.47}, "PBEsol on the mesh": {"Ag": 0.52, "Ge": 0.01, "O": 0.47}}, "isotopes": {"¹⁰⁷Ag": {"I": "1/2", "γ/2π_MHz/T": -1.731, "natural_abundance_percent": 51.839, "tests_on_radicals": {"with pure d spin": {"all_electron_a_in_HSE06_MHz": 108, "VASP's_error_percent": {"HSE06": 2}}, "with s-like spin": {"all_electron_a_in_HSE06_MHz": -1759, "VASP's_error_percent": {"HSE06": 1, "r²SCAN": 1, "PBEsol": 0}}, "VASP's_error_in_b_in_HSE06_percent": 1}}, "¹⁷O": {"I": "5/2", "γ/2π_MHz/T": -5.774, "Q_barn": -0.0256, "natural_abundance_percent": 0.038, "tests_on_radicals": {"with s-like spin": {"all_electron_a_in_HSE06_MHz": -275, "VASP's_error_percent": {"HSE06": 3, "r²SCAN": 15, "PBEsol": 6}}, "with pure p spin": {"all_electron_a_in_HSE06_MHz": -58.8, "VASP's_error_percent": {"HSE06": 5, "r²SCAN": 69, "PBEsol": 19}}, "VASP's_error_in_b_in_HSE06_percent": 2}}, "⁷³Ge": {"I": "9/2", "γ/2π_MHz/T": -1.49, "Q_barn": -0.19, "natural_abundance_percent": 7.73, "tests_on_radicals": {"with s-like spin": {"all_electron_a_in_HSE06_MHz": -209, "VASP's_error_percent": {"HSE06": -3, "r²SCAN": -4, "PBEsol": 0}}, "with pure p spin": {"all_electron_a_in_HSE06_MHz": -60.2, "VASP's_error_percent": {"HSE06": -12, "r²SCAN": -18, "PBEsol": 1}}, "VASP's_error_in_b_in_HSE06_percent": -1}}}, "about_the_shells": "No symmetry was imposed on the runs. The approximate point group has those of the crystal's operations that keep the nearby atoms within 0.07 Å (0.2 Å in a flexible network, if its bonds match), and the main spins and their couplings within 15%, in HSE06 or on a mesh if one was run. Spins and tensors are averaged over it, since the supercell and its k-point often have less symmetry than the defect. Where they split like nuclei by more than that, the group found is too low. A shell is the nuclei of one element that lie about as far from the defect's middle and whose principal values match within about 5% of the largest, by symmetry or by chance. Its values are their mean, and its place, neighbours and axis are those of one of them. Only the defect's own atoms, those with the most spin and the most strongly coupled are given, and none that lies nearly as close to the defect's image in the next cell. The values are for one frozen structure, whose spin can be gathered on fewer atoms than ESR finds. A real centre that hops or tunnels between like distortions shows their average, and one on another of the host's sites may differ.", "approximate_point_group": "C2h", "shells": [{"nucleus": "¹⁰⁷Ag", "count": 1, "role": "the defect's own and the one with the most spin in HSE06", "place_Å": "0.00 0.00 0.00", "neighbours": "6 O at 2.05 to 2.18 Å", "spin_on_each_atom": {"HSE06": 0.603, "DD-PBE0": 0.604, "r²SCAN": 0.557, "PBEsol": 0.513, "PBEsol on the mesh": 0.517}, "spin_in_its_sphere_in_HSE06": {"s": -0.002, "p": -0.004, "d": 0.615}, "isotropic_a_MHz": {"HSE06": 88.9, "DD-PBE0": 89.9, "r²SCAN": 83.5, "PBEsol": 45.8, "PBEsol on the mesh": 46.4}, "core's_part_of_a_in_HSE06_MHz": 24.0, "axial_b_MHz": {"HSE06": -39.7, "DD-PBE0": -39.7, "r²SCAN": -37.2, "PBEsol": -35.2, "PBEsol on the mesh": -35.1}, "principal_values_in_HSE06_MHz": [153, 104, 9.52], "axis_of_b_in_HSE06": "0.48 -0.48 0.74"}, {"nucleus": "¹⁷O", "count": 2, "place_Å": "0.90 -0.90 1.61", "from_the_nearest_atom_with_the_most_spin_Å": 2.05, "neighbours": "2 Ge at 1.82 Å and 1 Ag at 2.05 Å", "spin_on_each_atom": {"HSE06": 0.123, "DD-PBE0": 0.123, "r²SCAN": 0.134, "PBEsol": 0.139, "PBEsol on the mesh": 0.139}, "spin_in_its_sphere_in_HSE06": {"s": 0.01, "p": 0.104}, "isotropic_a_MHz": {"HSE06": -84.4, "DD-PBE0": -84.2, "r²SCAN": -88.7, "PBEsol": -76.3, "PBEsol on the mesh": -77.7}, "core's_part_of_a_in_HSE06_MHz": 16.7, "axial_b_MHz": {"HSE06": -21.3, "DD-PBE0": -21.2, "r²SCAN": -22.9, "PBEsol": -22.6, "PBEsol on the mesh": -22.5}, "principal_values_in_HSE06_MHz": [-127, -63.2, -62.9], "axis_of_b_in_HSE06": "0.37 -0.37 0.85", "quadrupole_coupling_eQVzz/h_MHz": {"HSE06": 7.73, "DD-PBE0": 7.71, "r²SCAN": 7.63, "PBEsol": 7.76, "PBEsol on the mesh": 7.73}, "η_in_HSE06": 0.73}, {"nucleus": "¹⁷O", "count": 2, "place_Å": "-1.48 -1.49 0.00", "from_the_nearest_atom_with_the_most_spin_Å": 2.1, "neighbours": "2 Ge at 1.78 Å and 1 Ag at 2.10 Å", "spin_on_each_atom": {"HSE06": 0.043, "DD-PBE0": 0.043, "r²SCAN": 0.041, "PBEsol": 0.039, "PBEsol on the mesh": 0.041}, "spin_in_its_sphere_in_HSE06": {"s": 0.006, "p": 0.036}, "isotropic_a_MHz": {"HSE06": -51.0, "DD-PBE0": -51.5, "r²SCAN": -45.5, "PBEsol": -39.4, "PBEsol on the mesh": -40.8}, "core's_part_of_a_in_HSE06_MHz": 5.28, "axial_b_MHz": {"HSE06": -7.64, "DD-PBE0": -7.67, "r²SCAN": -7.34, "PBEsol": -6.57, "PBEsol on the mesh": -6.95}, "principal_values_in_HSE06_MHz": [-66.3, -43.6, -43.2], "axis_of_b_in_HSE06": "0.71 0.71 0.00", "quadrupole_coupling_eQVzz/h_MHz": {"HSE06": 7.08, "DD-PBE0": 7.07, "r²SCAN": 6.92, "PBEsol": 6.97, "PBEsol on the mesh": 6.99}, "η_in_HSE06": 0.76}, {"nucleus": "¹⁷O", "count": 2, "place_Å": "-0.96 0.96 1.70", "from_the_nearest_atom_with_the_most_spin_Å": 2.18, "neighbours": "2 Ge at 1.78 Å and 1 Ag at 2.18 Å", "spin_on_each_atom": {"HSE06": 0.013, "DD-PBE0": 0.013, "r²SCAN": 0.021, "PBEsol": 0.03, "PBEsol on the mesh": 0.028}, "spin_in_its_sphere_in_HSE06": {"s": 0.001, "p": 0.013}, "isotropic_a_MHz": {"HSE06": -7.23, "DD-PBE0": -6.94, "r²SCAN": -10.9, "PBEsol": -13.7, "PBEsol on the mesh": -12.3}, "core's_part_of_a_in_HSE06_MHz": 2.08, "axial_b_MHz": {"HSE06": -3.21, "DD-PBE0": -3.15, "r²SCAN": -4.46, "PBEsol": -5.49, "PBEsol on the mesh": -5.26}, "principal_values_in_HSE06_MHz": [-13.7, -4.11, -3.93], "axis_of_b_in_HSE06": "-0.39 0.39 0.83", "quadrupole_coupling_eQVzz/h_MHz": {"HSE06": -8.34, "DD-PBE0": -8.34, "r²SCAN": -8.1, "PBEsol": -7.88, "PBEsol on the mesh": -7.87}, "η_in_HSE06": 0.45}, {"nucleus": "¹⁷O", "count": 2, "place_Å": "-3.12 -3.12 0.00", "from_the_nearest_atom_with_the_most_spin_Å": 4.42, "neighbours": "3 Ge at 1.82 to 1.91 Å", "spin_on_each_atom": {"HSE06": 0.004, "DD-PBE0": 0.004, "r²SCAN": 0.004, "PBEsol": 0.005, "PBEsol on the mesh": 0.005}, "spin_in_its_sphere_in_HSE06": {"s": 0.001, "p": 0.003}, "isotropic_a_MHz": {"HSE06": -6.21, "DD-PBE0": -6.27, "r²SCAN": -6.34, "PBEsol": -6.67, "PBEsol on the mesh": -6.89}, "core's_part_of_a_in_HSE06_MHz": 0.4, "axial_b_MHz": {"HSE06": -0.76, "DD-PBE0": -0.76, "r²SCAN": -0.82, "PBEsol": -0.82, "PBEsol on the mesh": -0.91}, "principal_values_in_HSE06_MHz": [-7.74, -5.47, -5.44], "axis_of_b_in_HSE06": "0.71 0.71 0.00", "quadrupole_coupling_eQVzz/h_MHz": {"HSE06": 7.42, "DD-PBE0": 7.41, "r²SCAN": 7.26, "PBEsol": 7.25, "PBEsol on the mesh": 7.25}, "η_in_HSE06": 0.07}, {"nucleus": "⁷³Ge", "count": 2, "place_Å": "-0.02 0.02 2.89", "from_the_nearest_atom_with_the_most_spin_Å": 2.89, "neighbours": "6 O at 1.78 to 1.94 Å", "spin_on_each_atom": {"HSE06": -0.001, "DD-PBE0": -0.001, "r²SCAN": -0.001, "PBEsol": 0.0, "PBEsol on the mesh": 0.0}, "spin_in_its_sphere_in_HSE06": {"s": -0.001}, "isotropic_a_MHz": {"HSE06": 4.02, "DD-PBE0": 3.97, "r²SCAN": 4.4, "PBEsol": 3.82, "PBEsol on the mesh": 3.69}, "axial_b_MHz": {"HSE06": -0.07, "DD-PBE0": -0.07, "r²SCAN": -0.1, "PBEsol": -0.15, "PBEsol on the mesh": -0.15}, "principal_values_in_HSE06_MHz": [4.14, 4.03, 3.88], "quadrupole_coupling_eQVzz/h_MHz": {"HSE06": -35.3, "DD-PBE0": -35.3, "r²SCAN": -32.9, "PBEsol": -31.4, "PBEsol on the mesh": -31.2}, "η_in_HSE06": 0.38}, {"nucleus": "¹⁷O", "count": 4, "place_Å": "-3.10 1.38 -2.89", "from_the_nearest_atom_with_the_most_spin_Å": 4.46, "neighbours": "3 Ge at 1.87 to 1.90 Å", "spin_on_each_atom": {"HSE06": 0.004, "DD-PBE0": 0.004, "r²SCAN": 0.006, "PBEsol": 0.007, "PBEsol on the mesh": 0.007}, "spin_in_its_sphere_in_HSE06": {"p": 0.004}, "isotropic_a_MHz": {"HSE06": -2.11, "DD-PBE0": -2.1, "r²SCAN": -2.8, "PBEsol": -2.66, "PBEsol on the mesh": -2.71}, "core's_part_of_a_in_HSE06_MHz": 0.61, "axial_b_MHz": {"HSE06": -0.92, "DD-PBE0": -0.92, "r²SCAN": -1.14, "PBEsol": -1.27, "PBEsol on the mesh": -1.3}, "principal_values_in_HSE06_MHz": [-3.96, -1.22, -1.15], "axis_of_b_in_HSE06": "0.83 -0.15 0.53", "quadrupole_coupling_eQVzz/h_MHz": {"HSE06": 8.11, "DD-PBE0": 8.1, "r²SCAN": 7.92, "PBEsol": 7.85, "PBEsol on the mesh": 7.87}, "η_in_HSE06": 0.17}, {"nucleus": "⁷³Ge", "count": 2, "place_Å": "2.18 -2.18 1.44", "from_the_nearest_atom_with_the_most_spin_Å": 3.41, "neighbours": "6 O at 1.82 to 1.94 Å", "spin_on_each_atom": {"HSE06": 0.002, "DD-PBE0": 0.002, "r²SCAN": 0.002, "PBEsol": 0.003, "PBEsol on the mesh": 0.003}, "spin_in_its_sphere_in_HSE06": {"p": 0.001, "d": 0.001}, "isotropic_a_MHz": {"HSE06": -1.66, "DD-PBE0": -1.67, "r²SCAN": -2.72, "PBEsol": -4.14, "PBEsol on the mesh": -4.44}, "axial_b_MHz": {"HSE06": -0.24, "DD-PBE0": -0.24, "r²SCAN": -0.24, "PBEsol": -0.28, "PBEsol on the mesh": -0.28}, "principal_values_in_HSE06_MHz": [-2.13, -1.47, -1.37], "axis_of_b_in_HSE06": "-0.63 0.63 0.45", "quadrupole_coupling_eQVzz/h_MHz": {"HSE06": -11.0, "DD-PBE0": -11.0, "r²SCAN": -10.0, "PBEsol": -9.71, "PBEsol on the mesh": -9.65}, "η_in_HSE06": 0.99}], "agreement_between_methods": {"about": "Each is against HSE06. The overlap is 1 − Σ|s − s′|/Σ(|s| + |s′|) over all atoms, and is 1 where their spins are the same. The counts and the mean are over the shells above that have a principal value of 5 MHz or more in HSE06, and the mean is of the changes' sizes, in the principal value whose axis lies nearest to that of HSE06's largest. DD-PBE0 has nearly HSE06's share of exact exchange in this host, so their agreement is little test.", "DD-PBE0": {"overlap_of_the_atoms'_spins": 1.0, "shells_with_the_same_sign_of_a": "5 of 5", "same_strongest_shell": true, "mean_change_in_the_largest_principal_value_percent": 1}, "r²SCAN": {"overlap_of_the_atoms'_spins": 0.95, "shells_with_the_same_sign_of_a": "5 of 5", "same_strongest_shell": true, "mean_change_in_the_largest_principal_value_percent": 15}, "PBEsol": {"overlap_of_the_atoms'_spins": 0.9, "shells_with_the_same_sign_of_a": "5 of 5", "same_strongest_shell": false, "mean_change_in_the_largest_principal_value_percent": 31}}, "host_crystal": {"space_group": "P4_2/mnm", "primitive_cell_Å": ["0.0000 0.0000 2.8701", "4.4116 0.0000 0.0000", "0.0000 4.4116 0.0000"], "supercell_matrix": [[3, 0, 2], [-3, 2, 0], [-3, 0, 2]], "nearest_image_Å": 12.3}, "run_times": ["a rough start in PBEsol or PBEsol+U, an HSE06 relaxation, and the couplings in HSE06 and then in the three other methods, and in PBEsol on a mesh, in VASP (144 atoms): 31,411 s on 16 vCPUs (Intel Xeon)."]}